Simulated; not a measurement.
{"formula": "C20H24Cl6Sn2", "space_group": "P-1", "property": "Bader charges", "method": {"name": "r²SCAN+rVV10, with Bader's analysis of the density", "program": "our DFT code", "known_error": "In our tests on over 100 crystals, our DFT code's and VASP's mean charges of an element differed by 0.01 e in the median, and by about 0.3 e at most, in perchlorates, where our DFT code's match a calculation with all the electrons."}, "notes": ["Sites are numbered by element in the order of the structure's list, and are given only where an element's atoms differ by 0.05 e or more.", "A Bader charge is not an oxidation state: in a salt it's usually smaller, and in an alloy it also counts how the atoms share the space.", "Our own script averages the atoms' charges, and gives any maximum of the density on a bond between two like atoms of a non-metal or metalloid to those atoms.", "The values leave out spin–orbit coupling.", "The remaining notes are on the crystal's structure and ground state.", "In a crystal of molecules, the gap in r²SCAN+rVV10 was typically 35 to 45% narrower than by G₀W₀ in our tests."], "caution": "The crystal's structure or ground state is in some doubt; see the notes after the results.", "values": {"mean_charges_e": {"Sn": 1.86, "C": -0.06, "H": 0.04, "Cl": -0.57}, "charges_of_unlike_sites_e": {"C1": -0.39, "C2": -0.03, "C3": -0.05, "C4": -0.06, "C5": 0.03, "C6": -0.05, "C7": -0.05, "C8": 0.02, "C9": 0.02, "C10": -0.02, "H1": 0.08, "H2": 0.06, "H3": 0.06, "H4": 0.05, "H5": 0.01, "H6": 0.04, "H7": 0.02, "H8": 0.01, "H9": 0.05, "H10": 0.01, "H11": 0.06, "H12": 0.0}, "mean_basin_volumes_Å3": {"Sn": 16.7, "C": 10.0, "H": 6.5, "Cl": 33.1}}, "structure": {"cell": {"a": 6.505, "b": 8.864, "c": 10.469, "alpha": 90.12, "beta": 88.5, "gamma": 80.72}, "sites": [["Sn", "2i", 0.0715, 0.0879, 0.2174], ["C", "2i", 0.0263, 0.3039, 0.1217], ["C", "2i", 0.0905, 0.5072, 0.5397], ["C", "2i", 0.1723, 0.3909, 0.6233], ["C", "2i", 0.1905, 0.6362, 0.5337], ["C", "2i", 0.2194, 0.3321, 0.0463], ["C", "2i", 0.3453, 0.4017, 0.6956], ["C", "2i", 0.3632, 0.647, 0.6062], ["C", "2i", 0.3658, 0.4588, 0.2359], ["C", "2i", 0.4089, 0.3418, 0.1269], ["C", "2i", 0.4446, 0.5296, 0.6883], ["H", "2i", -0.0274, 0.3896, 0.1952], ["H", "2i", 0.1036, 0.2881, 0.6317], ["H", "2i", 0.1029, 0.7072, 0.9401], ["H", "2i", 0.1375, 0.7295, 0.4697], ["H", "2i", 0.1771, 0.4402, -0.0048], ["H", "2i", 0.2601, 0.244, 0.9725], ["H", "2i", 0.246, 0.4268, 0.301], ["H", "2i", 0.3026, 0.5712, 0.1974], ["H", "2i", 0.4066, 0.3073, 0.7569], ["H", "2i", 0.4689, 0.2289, 0.166], ["H", "2i", 0.4392, 0.7468, 0.5959], ["H", "2i", 0.4661, 0.629, 0.9359], ["Cl", "2i", 0.2293, 0.0204, 0.7507], ["Cl", "2i", 0.2437, 0.0554, 0.4101], ["Cl", "2i", 0.2805, 0.9044, 0.0868]], "relaxed_in": "r²SCAN+rVV10", "starting_structure": "a measured one from the Crystallography Open Database"}, "ground_state": {"method": "r²SCAN+rVV10", "program": "our DFT code", "energy_above_hull_meV_per_atom": 88, "magnetic_order": "none"}, "notes_on_the_results": {"notes": ["The remaining notes are on the crystal's structure and ground state.", "The crystal's relaxation moved far from the starting structure."]}, "run_times": {"this_property": ["Our DFT code, r²SCAN+rVV10 single point with Bader charges (52 atoms, 72 k-points): 51 s on 16 vCPUs (Intel Xeon)."]}}